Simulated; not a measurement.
{"formula": "CdCO3", "space_group": "R-3c", "property": "the elastic constants, and the bulk, shear and Young's moduli", "method": {"name": "small strains, starting from the crystal as relaxed in PBE", "program": "our DFT code", "run_in": "PBE", "as_run": ["Our DFT code strained the relaxed crystal, in PBE."], "by_quantity": ["bulk modulus: PBE, Hill's mean"], "in_general": "The cell is strained slightly along each independent direction, its atoms are relaxed, and the elastic constants are read from the stresses, in the ground state's own method and magnetic order. The moduli are Hill's means for a dense polycrystal at 0 K. They say how a perfect crystal gives at first, and nothing of when it yields or breaks. Our DFT code, VASP or ABINIT gives the forces and stresses, and our own scripts fit the constants to them. Outside our DFT code they also relax the atoms, and they correct VASP's stress for its cutoff."}, "notes": ["Our DFT code strained the relaxed crystal, in PBE."], "values": {"bulk_modulus_in_GPa": 89, "shear_modulus_in_GPa": 32, "Young's_modulus_in_GPa": 85}, "structure": {"cell": {"a": 4.998, "c": 16.635}, "sites": [["Cd", "6b", 0, 0, 0], ["C", "6a", 0, 0, 0.25], ["O", "18e", 0.2592, 0, 0.25]], "relaxed_in": "PBE", "starting_structure": "a measured one from the Crystallography Open Database"}, "notes_on_the_results": {"notes": ["Elastic constants in GPa (atoms relaxed under strains of about 1%, x along a and y in the plane of a and b): C₁₁ = 163, C₁₂ = 83.7, C₁₃ = 65.2, C₃₃ = 93.8, C₄₄ = 29.0, C₁₄ = 8.7.", "A polycrystal, by Hill's mean: bulk modulus 89.4 GPa, shear modulus 31.7 GPa, Young's modulus 85.0 GPa, Poisson's ratio 0.34."]}, "run_times": {"this_calculation": ["Our DFT code, PBE relaxation in a fixed cell for the elastic constants, 4 runs (10 atoms, 196 k-points): from 15 s (5 steps) to 17 s (6 steps) on 4 vCPUs (AMD EPYC), summing to 63 s."]}}